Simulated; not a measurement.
{"formula": "TcO2F", "space_group": "Imma", "property": "relaxed structure and formation energy", "method": {"name": "r²SCAN", "program": "dft", "known_error": "On oxides and halides in our tests, it missed measured formation enthalpies by 0.07 eV per atom and volumes by 1% on average. Its competing phases and elements may have used any of our builds. Put on one zero, their energies agreed within 0.13 meV per atom in nine of ten, but about one magnetic run in fifty ended in another state."}, "notes": ["A learned potential took the relaxation's first steps, and DFT finished it. No distortion of lower symmetry was looked for, except any that an order of spins or orbitals brings, so the crystal may be unstable against one.", "The hull is built from a list of measured and predicted phases of these elements, in the same method. Most of those were relaxed by a learned potential and then loosely by DFT, which in a few left the potential's cell as it was.", "In our tests the cohesive energies of 22 transition metals missed by 0.4 eV per atom on average, and a compound carries its elements' errors in proportion.", "The density takes Tc's mass number as 98.", "The states at the Fermi level are averaged over about 0.1 eV.", "A label such as O1 counts that element's sites, in the structure's order.", "The formation energy is relative to hcp Tc, O₂ molecules and F₂ molecules.", "Our list of phases has no other structure of this formula, so none was compared.", "Technetium has no stable isotope, so this crystal is radioactive."], "values": {"formation_energy_eV_per_atom": -1.828, "energy_above_hull_meV_per_atom": 0, "cohesive_energy_eV_per_atom": 5.03, "band_gap_eV": 0.0, "states_at_fermi_level_per_eV_per_atom": 0.44, "unenhanced_sommerfeld_coefficient_mJ_per_K2_per_mol_of_atoms": 1.03, "density_g_per_cm3": 4.49, "volume_Å3_per_atom": 13.76, "magnetic_order": "none", "list_of_orders": [{"order": "spins opposed in none of the Tc–Tc pairs at 3.62 Å and all at 3.71 Å (0.2 μB on Tc)", "energy_meV_per_magnetic_atom": -8.1}, {"order": "spins opposed in all of the Tc–Tc pairs at 3.62 Å and half at 3.71 Å (0.3 μB on Tc)", "energy_meV_per_magnetic_atom": -6.5}, {"order": "parallel spins", "energy_meV_per_magnetic_atom": -2.4}, {"order": "no moments", "energy_meV_per_magnetic_atom": 0}], "dimensions_of_bonding": 3, "is_polar": false, "nearest_neighbours_Å": {"Tc–O": 1.81, "Tc–F": 2.06}, "neighbours": {"Tc": "4 O (2 at 1.81 and 2 at 1.85 Å) and 2 F at 2.06 Å [TcO₄F₂ octahedron, uneven bonds, angles 83 to 98°]", "O1": "2 Tc at 1.85 Å (180° apart)", "O2": "2 Tc at 1.81 Å (180° apart)", "F": "2 Tc at 2.06 Å (180° apart)"}, "shortest_distances_of_other_pairs_Å": {"Tc–Tc": 3.62}, "lowest_mixture_of_other_formulas": [{"formula": "Tc2O3F3", "space_group": "R-3", "share_of_atoms": 0.667, "formation_energy_eV_per_atom": -1.988, "structure_is_by_analogy": true}, {"formula": "Tc17O47", "space_group": "P2/m", "share_of_atoms": 0.213, "formation_energy_eV_per_atom": -1.507, "structure_is_by_analogy": true}, {"formula": "Tc2O7", "space_group": "Pbca", "share_of_atoms": 0.12, "formation_energy_eV_per_atom": -1.381, "structure_is_from": "the Materials Project"}], "energy_above_that_mixture_meV_per_atom": -16}, "structure": {"cell": {"a": 5.46, "b": 7.385, "c": 5.459}, "sites": [["Tc", "4e", 0, 0.25, 0.0317], ["O", "4a", 0, 0, 0], ["O", "4c", 0.25, 0.25, 0.25], ["F", "4d", 0.25, 0.25, 0.75]], "relaxed_in": "r²SCAN", "before_relaxation": {"source": "a calculated one from the Alexandria database", "space_group": "Ima2", "cell": {"a": 7.483, "b": 5.536, "c": 5.524}, "sites": [["Tc", "4b", 0.25, 0.0313, 0], ["O", "4a", 0, 0, 0.001], ["O", "4b", 0.25, 0.2445, 0.7454], ["F", "4b", 0.25, 0.7422, 0.7598]]}}, "notes_on_the_results": {"notes": ["The crystal's relaxation began in space group Ima2 with 8 atoms in the primitive cell, and ended within 0.03 Å of the higher symmetry of space group Imma.", "Through its 4 O and 2 F, Tc shares corners with 6 Tc (Tc–O/F–Tc 180°).", "The relaxed crystal is itself among the listed phases, one from Alexandria.", "This is the lowest state found from 11 collinear starts. The list's distances and energies, per Tc, are from rougher runs with fewer k-points, on the structure relaxed from parallel spins. The differences below zero are too small for those runs to tell, and the lowest had no final run."]}, "run_times": {"relaxation_and_ground_state": ["The learned potential PET-MAD, first guess at the structure, which DFT may not use (8 atoms): 14 s on 4 vCPUs (AMD EPYC).", "r²SCAN single point, 10 runs: from 8 s (8 atoms, 192 k-points, light settings) to 36 s (16 atoms, 96 k-points, spin-polarised, light settings) on 4 vCPUs (Intel Xeon), summing to 2.5 min.", "r²SCAN single point, 6 runs (spin-polarised, light settings): from 13 s (16 atoms, 96 k-points) to 54 s (32 atoms, 48 k-points) on 16 vCPUs (Intel Xeon), summing to 2.6 min.", "r²SCAN relaxation, 5 runs: from 18 s (8 atoms, 9×9×9 k-mesh, 6 steps) to 2.0 min (16 atoms, 196 k-points, spin-polarised, 11 steps) on 16 vCPUs (Intel Xeon), summing to 5.5 min.", "r²SCAN single point with band energies (8 atoms, 432 k-points, bands at 280 k-points): 23 s on 16 vCPUs (Intel Xeon).", "Together these used 2.4 vCPU-hours."]}}